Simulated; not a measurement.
{"formula": "Ca2MnN2", "space_group": "C2/m", "property": "Bader charges", "method": {"name": "r²SCAN, with Bader's analysis of the density", "program": "our DFT code", "known_error": "In our tests on over 100 crystals, our DFT code's and VASP's mean charges of an element differed by 0.01 e in the median, and by about 0.3 e at most, in perchlorates, where our DFT code's match a calculation with all the electrons."}, "notes": ["Sites are numbered by element in the order of the structure's list, and are given only where an element's atoms differ by 0.05 e or more.", "A Bader charge is not an oxidation state: in a salt it's usually smaller, and in an alloy it also counts how the atoms share the space.", "Our own script averages the atoms' charges, and gives any maximum of the density on a bond between two like atoms of a non-metal or metalloid to those atoms.", "The remaining notes are on the crystal's structure and ground state.", "r²SCAN can choose the wrong magnetic order, or give one to a crystal that really has none."], "caution": "The crystal's structure or ground state is in some doubt; see the notes after the results.", "structure": {"cell": {"a": 10.866, "b": 4.992, "c": 6.555, "beta": 118.79}, "sites": [["Ca", "4i", 0.0263, 0, 0.2628], ["Ca", "4i", 0.3229, 0, 0.8875], ["Mn", "4i", 0.3697, 0, 0.3725], ["N", "4i", 0.1918, 0, 0.1323], ["N", "4i", 0.4871, 0, 0.7049]], "relaxed_in": "r²SCAN", "starting_structure": "a calculated one from the Materials Project"}, "values": {"mean_charges_e": {"Ca": 1.41, "Mn": 0.64, "N": -1.73}, "charges_of_unlike_sites_e": {"N1": -1.79, "N2": -1.67}, "mean_basin_volumes_Å3": {"Ca": 13.3, "Mn": 17.8, "N": 16.8}}, "ground_state": {"method": "r²SCAN", "program": "our DFT code", "energy_above_hull_meV_per_atom": 25, "magnetic_order": "antiferromagnetic"}, "notes_on_the_results": {"notes": ["The remaining notes are on the crystal's structure and ground state.", "Without a U, the gap in r²SCAN of a compound with moments on an open d shell can be several times too narrow."]}, "run_times": {"this_property": ["Our DFT code, r²SCAN single point with Bader charges (20 atoms, 128 k-points, spin-polarised): 27 s on 16 vCPUs (AMD EPYC)."]}}